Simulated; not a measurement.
{"formula": "CsTi2Cl7", "space_group": "P2_1/m", "property": "surface energy and band edges", "of": {"face": "(1 0 0)", "termination": "Cs, with Cl at 0.30 Å beneath it as cut"}, "method": {"name": "r²SCAN+U+rVV10 (U = 1.4 eV on Ti) on a slab, with HSE06 for the band edges that are marked so", "program": "dft", "known_error": "Magnets with a gap are untested, and on ten faces of other crystals ionisation energies were on average 0.8 eV too low in r²SCAN and 0.4 eV off in HSE06, and up to 1.7 and 1.1 too low. No slab in those tests had a U."}, "notes": ["The slab was started in the crystal's magnetic order, and no other was tried at the face.", "The moments are sizes, for each element's outermost atoms, however deep those lie. Each is within a sphere whose radius is about 0.4 of its atom's shortest bond, so a change in that bond at the face changes the value by that alone.", "The cut breaks 9.5 Cs–Cl (3.55 to 3.71 Å) bonds per nm², for the two new faces together.", "In the slab's middle, the orbitals that have a U started from the crystal's own filling. Near its faces they went on from a thinner slab's, which had started from that too. The free atoms were slightly shaken. The outer ions' other fillings weren't searched, and one may lie lower.", "The slab is bare and stoichiometric. A learned potential (PET-OMat) chose its cut and starting positions, from which r²SCAN+U+rVV10 relaxed it, with its middle held. A reconstruction may have been missed.", "The remaining notes are on the crystal's structure and ground state.", "In our tests on five chlorides and bromides, the gap in r²SCAN with a U was up to 1.5 eV too narrow.", "r²SCAN+U+rVV10 can choose the wrong magnetic order, or give one to a crystal that really has none.", "A U can give moments to a compound with one d electron that really has none, as it does the metal SrVO₃, and VO₂, whose ions really pair."], "caution": "Some of these results are doubtful; see the notes after them.", "structure": {"cell": {"a": 6.27, "b": 11.711, "c": 7.209, "beta": 90.96}, "sites": [["Cs", "2e", 0.0585, 0.25, 0.3627], ["Ti", "4f", 0.4054, 0.1102, 0.8546], ["Cl", "2e", 0.1062, 0.25, 0.8644], ["Cl", "2e", 0.5621, 0.25, 0.6363], ["Cl", "2e", 0.5544, 0.25, 0.0891], ["Cl", "4f", 0.2503, 0.004, 0.6264], ["Cl", "4f", 0.2647, 0.5006, 0.1132]], "relaxed_in": "r²SCAN+U+rVV10 (U = 1.4 eV on Ti)", "starting_structure": "a calculated one from the Materials Project", "slab": {"atoms": 60, "thickness_A": 18.8, "surface_cell": {"a": 7.21, "b": 11.71, "gamma": 90.0}}}, "values": {"surface_energy_J_per_m2": 0.17, "ionisation_energy_eV": 5.56, "electron_affinity_eV": 3.66, "ionisation_energy_hse06_eV": 6.02, "electron_affinity_hse06_eV": 3.21, "gap_at_face_eV": 1.9, "tensile_surface_stress_averaged_over_directions_N_per_m": 0.0, "outer_atoms_move_out_from_slab_middle_A": {"Cs": -0.3}, "moment_within_spheres_of_topmost_atoms_μB": {"Ti": 0.78}, "their_moment_within_spheres_in_the_crystal_μB": {"Ti": 0.79}}, "ground_state": {"method": "r²SCAN+U+rVV10", "program": "dft", "energy_above_hull_meV_per_atom": 7, "magnetic_order": "antiferromagnetic"}, "notes_on_the_results": {"notes": ["In HSE06 the crystal and the slab may have their open shells in different states, so its band edges are less sure.", "The remaining notes are on the crystal's structure and ground state.", "The crystal lies 7 meV per atom above another structure of this formula, a measured one (COD 1540763) in space group P2/c."]}, "run_times": {"this_property": ["The learned potential PET-OMat, first guess at the structure, which DFT may not use (20 atoms): 15 s on 4 vCPUs (AMD EPYC).", "The learned potential PET-OMat, screening and relaxations of candidate slabs, 4 runs: from 53 s (at most 96 atoms, 1 face) to 3.5 min (at most 96 atoms, 12 faces) on 16 vCPUs, summing to 8.6 min.", "r²SCAN+U+rVV10 relaxation in a fixed cell, 11 runs (spin-polarised): from 33 s (20 atoms, 24 k-points, 5 steps) to 7.0 min (100 atoms, 4 k-points, cell with vacuum, 6 steps) on 16 vCPUs, summing to 28 min.", "r²SCAN+U+rVV10 single point, 15 runs (spin-polarised): from 12 s (20 atoms, 24 k-points) to 4.5 min (100 atoms, 6 k-points, cell with vacuum) on 16 vCPUs, summing to 19 min.", "r²SCAN+U+rVV10 single point with band energies, 5 runs (spin-polarised): from 28 s (20 atoms, 18 k-points, bands at 1 k-point) to 19 min (100 atoms, 6 k-points, bands at 14 k-points, cell with vacuum) on 16 vCPUs, summing to 30 min.", "HSE06 single point with band energies (20 atoms, 18 k-points, bands at 5 k-points, spin-polarised): 66 s on 32 vCPUs (Intel Xeon).", "HSE06 single point (60 atoms, 4 k-points, spin-polarised, cell with vacuum): 2.3 h on 32 vCPUs (Intel Xeon).", "HSE06 single point, 3 runs (40 atoms, 4 k-points, spin-polarised, cell with vacuum): 60 to 85 min each on 16 vCPUs (Intel Xeon), summing to 3.8 h.", "Together these used 157 vCPU-hours.", "These runs were for 4 cuts of its faces together."]}}